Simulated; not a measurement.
{"formula": "Mg6Ni2In", "space_group": "Immm", "property": "electric field gradients and quadrupole couplings", "method": {"name": "r²SCAN", "program": "our DFT code", "known_error": "In our tests on 74 crystals, 83 quadrupole couplings of various elements lay typically 10% from the measured ones, and within 25% four times in five, though small ones can be far off."}, "notes": ["The gradients are for atoms at rest. Vzz is the tensor's principal value of largest size. A coupling is the size of eQVzz/h, for the isotope's tabulated quadrupole moment Q (Stone, IAEA, INDC(NDS)-0833, 2021). A site's number counts its element's sites in the structure's order.", "Spin–orbit coupling is left out, which can move the gradients at and beside In. In our tests it moved some heavy elements' by next to nothing, and Bi's in Bi₂Se₃ by over half."], "caution": "Some of these results are doubtful; see the notes after them.", "values": {"sites": {"Mg1": {"Vzz_1e21_V_per_m2": -0.3, "asymmetry": 0.09, "isotope": "25Mg", "quadrupole_coupling_size_MHz": 1.45, "highest_NQR_line_MHz": 0.433}, "Mg2": {"Vzz_1e21_V_per_m2": 1.44, "asymmetry": 0.29, "isotope": "25Mg", "quadrupole_coupling_size_MHz": 6.93, "highest_NQR_line_MHz": 2.05}, "Mg3": {"Vzz_1e21_V_per_m2": -2.12, "asymmetry": 0.03, "isotope": "25Mg", "quadrupole_coupling_size_MHz": 10.2, "highest_NQR_line_MHz": 3.06}, "Ni1": {"Vzz_1e21_V_per_m2": -1.51, "asymmetry": 0.33, "isotope": "61Ni", "quadrupole_coupling_size_MHz": 5.93, "highest_NQR_line_MHz": 3.02}, "Ni2": {"Vzz_1e21_V_per_m2": -2.16, "asymmetry": 0.84, "isotope": "61Ni", "quadrupole_coupling_size_MHz": 8.48, "highest_NQR_line_MHz": 4.72}, "In1": {"Vzz_1e21_V_per_m2": -14.1, "asymmetry": 0.89, "Vzz_axis": "along a (towards a neighbouring Ni)", "isotope": "115In", "quadrupole_coupling_size_MHz": 263, "highest_NQR_line_MHz": 40.8}, "In2": {"Vzz_1e21_V_per_m2": -6.78, "asymmetry": 0.65, "Vzz_axis": "along c", "isotope": "115In", "quadrupole_coupling_size_MHz": 127, "highest_NQR_line_MHz": 20.3}}}, "structure": {"cell": {"a": 8.22, "b": 8.811, "c": 9.441}, "sites": [["Mg", "8l", 0, 0.1882, 0.1674], ["Mg", "8m", 0.2898, 0, 0.2496], ["Mg", "8n", 0.3131, 0.2882, 0], ["Ni", "4e", 0.1685, 0, 0], ["Ni", "4i", 0, 0, 0.3787], ["In", "2b", 0, 0.5, 0.5], ["In", "2d", 0.5, 0, 0.5]], "relaxed_in": "r²SCAN", "starting_structure": "a calculated one from the Alexandria database"}, "ground_state": {"method": "r²SCAN", "program": "our DFT code", "energy_above_hull_meV_per_atom": 20, "magnetic_order": "none"}, "notes_on_the_results": {"notes": ["By Löwdin's projections, In1's p orbital along the axis of Vzz holds 1.22 electrons, and the two across it 1.20 each on average; In2's p orbital along the axis of Vzz holds 1.35 electrons, and the two across it 1.24 each on average. These counts move charge from anions to cations, so they compare only between sites with like neighbours, and to about 0.03 electron. In our tests an imbalance of under 0.2 electron followed the gradient poorly.", "The gradient at Ni1 and Ni2 is less sure than the known error says. In our repeats of gradients over 0.3 × 10²¹ V/m² that passed our other checks, our DFT code's and VASP's sizes differed by over a quarter at 17 of 48 sites of Ni and 12 of 44 of Ir, against 4% of all others.", "At Mg1, Mg2, Mg3, Ni1 and Ni2, a coarser mesh of k-points may change the gradient by up to a quarter, or by 0.04 × 10²¹ V/m² where it is small.", "Where the asymmetry is near 1, Vzz's sign and axis say little."]}, "run_times": {"this_property": ["Our DFT code, r²SCAN single point with electric field gradients, 2 runs (18 atoms): 16 s (256 k-points) and 32 s (576 k-points) on 16 vCPUs (AMD EPYC).", "Our DFT code, r²SCAN single point (18 atoms, 256 k-points): 22 s on 16 vCPUs (AMD EPYC).", "Together these used 19 vCPU-minutes."]}}